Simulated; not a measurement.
{"material": "amorphous SiO₂/largely crystalline HfO₂ with an oxide layer of 50% Ce and 50% Te", "family": "dipole layers between amorphous silica and largely crystalline hafnia", "design": {"dopant": "Ce", "codopant": "Te", "share": 50}, "added_cations_1e14_per_cm2": {"Ce": 3.63, "Te": 3.63}, "method": "Learned potentials made this structure. NEP89 quenched the two films, and PET-MAD relaxed them, and then, with every mass set to 25 u, melted the middle of the stack at 5000 K, held it at 3200 K for 4.5 ps, cooled it to 1400 K in 9 ps and then to 100 K, and relaxed it. r²SCAN at 500 eV (PAW, Γ point, dipole correction) then relaxed it for up to 12 steps, towards 0.12 eV/Å. Atoms tagged 0 stayed where the potentials put them, and those tagged 2 moved as one body. The undoped stacks' and crystalline oxides' values were calculated beforehand in the DFT code, with the same PAW files. A threshold shift is the vacuum step of a blank, which is the same stack with a layer of HfO₂, less this stack's.", "check_against_measurements": "This method missed its check: for six elements, differences between mean shifts were 0.32 V off, where 0.25 was allowed and predicting no change gives 0.44. That supports a large change's direction, and not its size. The other quantities are unchecked. No measured shift was compared for Ce. No measured shift was compared for Te.", "limits": "There is no silicon channel, gate metal or fixed charge, and the layer was put at the interface by hand. The potentials have no explicit long-range electrostatics. PET-MAD's energies favour large dipoles more than r²SCAN's do, so it probably exaggerates differences between layers. The slab's free faces can set its gap. The melt's height is fixed by an assumed volume for each oxide, which the added thickness mostly repeats.", "note": "This is one small glass. Its step scatters from glass to glass by 0.6 to 1.2 V, depending on the layer, so only the mean of many is a prediction. A state's shares are as the DFT code divides it among the atoms, and another division would give other shares.", "zero_of_the_shifts": "The blank only adds HfO₂ to HfO₂, which should shift nothing, yet its vacuum step lies 0.26 ± 0.05 V from that of the stack with no layer, for an unknown cause. So the zero of these shifts is unsure by about that much, and those from the blank were mostly more negative than the measured ones.", "threshold_shift_of_all_cells_V": {"mean": -0.607, "standard_error": 0.07, "cells": 121, "mean_from_the_stack_with_no_layer": -0.352}, "r2SCAN": {"vacuum_step_hafnia_less_silica_eV": -1.091, "slab_gap_eV": 1.867, "highest_filled_state_shares": {"Si": 0.0, "O": 0.92, "Hf": 0.06, "Te": 0.01, "Ce": 0.01}, "lowest_empty_state_shares": {"Si": 0.0, "O": 0.04, "Hf": 0.0, "Te": 0.0, "Ce": 0.95}, "threshold_shift_V": -0.305, "largest_force_left_eV_per_angstrom": 0.699, "dopants": {"Ce": {"effective_coordination_number": 5.01, "oxygen_bond_angstrom": 2.232, "share_of_its_oxygens_on_Si": 0.29, "share_of_its_oxygens_on_Hf": 0.47}, "Te": {"effective_coordination_number": 3.25, "oxygen_bond_angstrom": 1.919, "share_of_its_oxygens_on_Si": 0.33, "share_of_its_oxygens_on_Hf": 0.5}}, "Si_O_Si_bridges": 42, "oxygens_on_one_Si": 12, "O_O_bonds": 0}, "structure_from_the_learned_potentials": {"cell_angstrom": [10.5, 10.5, 30.0], "elements": "Si O O Si O O O O O O O O O O Si O O O O Si O Si O Si O O O Si O O Si O Si Si O O O O O Si O O Si Si Si Si Si O O O O O O Si Si O O O Si Si Si Si O O O O O O Si Si O O O O Hf O O Hf Hf O O Hf O O O O O Hf Hf O O Hf Hf O O Hf O O O O O Hf O O O Hf Hf Hf O O Hf O O O Hf O O O O O O O O Hf O Hf Hf Hf Hf O O O O O O O O Hf Hf Hf Hf O O O O O O O O O Te O Te Ce O O Ce Ce Te O O O O O O Te O Ce", "tags": "100111110011010010000000101011011001100100010100000110010011110011111001221221222221111112221121211121212221121212221122112211212111221212221111111111111111111111111111", "positions_angstrom": [[5.407, 5.356, 10.039], [6.033, 1.217, 6.419], [3.886, 8.082, 8.735], [2.199, 2.545, 11.558], [1.387, 1.192, 11.949], [0.23, 6.476, 11.914], [10.393, 0.326, 9.843], [6.78, 4.591, 10.508], [4.447, 2.524, 8.146], [1.002, 2.716, 5.383], [3.122, 2.906, 12.831], [7.526, 2.182, 11.344], [8.086, 0.843, 8.105], [1.442, 7.818, 9.842], [3.244, 1.565, 8.676], [6.092, 9.52, 7.952], [1.244, 3.918, 11.585], [9.304, 9.105, 8.154], [6.905, 5.936, 6.148], [1.547, 9.244, 5.986], [5.449, 5.414, 8.398], [9.769, 4.477, 8.615], [0.288, 3.91, 7.515], [2.596, 6.413, 6.109], [7.184, 8.006, 12.023], [10.462, 9.365, 5.707], [7.996, 10.211, 10.399], [6.982, 0.121, 7.122], [6.5, 8.477, 14.742], [4.147, 4.657, 10.742], [2.14, 1.703, 5.997], [10.492, 4.911, 19.548], [4.868, 8.554, 14.441], [4.805, 9.402, 8.922], [7.857, 9.764, 6.053], [8.86, 3.341, 9.353], [2.642, 7.224, 12.103], [8.753, 5.523, 7.925], [1.642, 5.239, 5.511], [0.586, 0.942, 17.288], [5.622, 3.816, 6.247], [9.032, 7.354, 6.09], [8.516, 5.862, 6.361], [7.927, 0.658, 11.741], [4.952, 2.414, 6.595], [0.258, 0.163, 11.45], [9.152, 8.893, 6.519], [4.192, 6.049, 6.09], [2.104, 0.169, 5.445], [2.278, 7.878, 5.404], [9.487, 4.816, 5.5], [2.83, 2.127, 10.128], [0.628, 9.134, 11.868], [5.515, 5.344, 6.762], [2.284, 7.912, 8.487], [5.333, 9.428, 10.44], [2.138, 6.531, 7.664], [2.01, 1.713, 7.633], [8.98, 10.389, 9.111], [1.263, 7.683, 11.448], [0.039, 4.992, 11.295], [8.023, 3.594, 10.733], [3.814, 0.082, 8.513], [1.738, 9.137, 7.59], [0.118, 5.259, 9.712], [2.268, 5.113, 14.509], [5.371, 6.825, 10.828], [7.073, 10.483, 12.914], [5.64, 8.28, 11.532], [0.465, 4.179, 5.925], [3.65, 2.209, 5.648], [4.77, 8.752, 12.821], [7.338, 10.035, 24.551], [2.09, 3.024, 24.568], [8.879, 4.608, 20.776], [2.09, 10.029, 24.556], [4.533, 6.521, 24.617], [7.365, 8.135, 20.4], [5.962, 3.024, 23.077], [9.777, 3.028, 24.614], [7.337, 3.032, 24.544], [0.717, 10.03, 23.085], [9.779, 6.531, 24.608], [4.236, 7.073, 14.639], [6.494, 9.954, 20.997], [5.94, 6.644, 20.868], [3.083, 3.778, 16.644], [6.949, 1.331, 20.387], [10.262, 1.311, 20.342], [2.09, 6.531, 24.567], [4.533, 3.019, 24.612], [0.719, 3.031, 23.094], [1.867, 4.625, 20.474], [5.37, 5.064, 18.076], [10.102, 4.779, 22.799], [5.234, 9.805, 17.501], [2.126, 8.277, 22.605], [4.859, 4.522, 14.394], [3.399, 3.333, 19.864], [9.109, 4.347, 11.709], [7.374, 8.279, 22.6], [10.395, 7.087, 19.363], [10.101, 8.28, 22.793], [0.48, 10.202, 21.032], [2.129, 4.782, 22.612], [8.632, 8.28, 24.182], [3.382, 1.272, 24.19], [3.404, 1.246, 19.42], [1.638, 8.361, 19.258], [7.376, 4.787, 22.596], [5.203, 4.759, 20.032], [4.533, 10.022, 24.615], [1.07, 1.61, 18.729], [9.779, 10.03, 24.608], [8.629, 1.279, 24.179], [7.373, 1.28, 22.593], [10.327, 3.315, 15.115], [1.105, 6.546, 21.009], [10.101, 1.282, 22.795], [4.846, 1.272, 22.793], [0.975, 6.892, 17.529], [8.64, 2.613, 20.795], [4.851, 4.776, 22.802], [3.382, 8.271, 24.19], [1.552, 1.258, 16.058], [7.44, 5.187, 17.553], [8.629, 4.779, 24.182], [8.522, 9.804, 17.66], [5.963, 10.025, 23.082], [8.077, 3.489, 16.87], [6.926, 0.049, 16.753], [8.542, 0.657, 19.306], [2.126, 1.284, 22.605], [4.85, 8.273, 22.799], [6.666, 8.716, 18.542], [7.339, 6.53, 24.561], [7.763, 3.897, 14.163], [0.72, 6.53, 23.09], [5.968, 6.526, 23.087], [3.385, 4.772, 24.195], [2.17, 8.773, 17.267], [3.505, 10.19, 20.59], [6.518, 5.849, 15.858], [3.482, 5.87, 20.16], [9.103, 8.526, 16.135], [1.31, 8.229, 15.485], [9.467, 0.642, 12.305], [3.239, 0.064, 17.819], [4.336, 9.551, 15.585], [3.967, 8.01, 17.818], [6.805, 5.479, 13.996], [0.786, 2.99, 21.052], [8.006, 8.685, 13.626], [3.232, 8.099, 20.537], [7.351, 4.706, 19.522], [8.38, 6.721, 14.03], [2.086, 3.007, 14.952], [4.03, 5.574, 16.252], [10.322, 7.046, 15.945], [9.076, 8.61, 19.306], [9.511, 1.245, 16.878], [9.01, 6.36, 17.7], [5.375, 1.029, 18.971], [5.889, 3.02, 20.955], [8.805, 6.64, 20.766], [8.686, 2.477, 15.396], [0.381, 9.87, 17.602], [3.537, 5.379, 12.762]]}, "structure_after_r2SCAN": {"cell_angstrom": [10.5, 10.5, 30.0], "elements": "Si O O Si O O O O O O O O O O Si O O O O Si O Si O Si O O O Si O O Si O Si Si O O O O O Si O O Si Si Si Si Si O O O O O O Si Si O O O Si Si Si Si O O O O O O Si Si O O O O Hf O O Hf Hf O O Hf O O O O O Hf Hf O O Hf Hf O O Hf O O O O O Hf O O O Hf Hf Hf O O Hf O O O Hf O O O O O O O O Hf O Hf Hf Hf Hf O O O O O O O O Hf Hf Hf Hf O O O O O O O O O Te O Te Ce O O Ce Ce Te O O O O O O Te O Ce", "tags": "100111110011010010000000101011011001100100010100000110010011110011111001221221222221111112221121211121212221121212221122112211212111221212221111111111111111111111111111", "positions_angstrom": [[5.442, 5.292, 10.024], [6.033, 1.217, 6.419], [3.886, 8.082, 8.735], [2.232, 2.504, 11.57], [1.439, 1.137, 11.932], [0.288, 6.431, 11.926], [10.415, 0.294, 9.841], [6.816, 4.518, 10.489], [4.447, 2.524, 8.146], [1.002, 2.716, 5.383], [3.218, 2.842, 12.79], [7.577, 2.135, 11.391], [8.086, 0.843, 8.105], [1.459, 7.796, 9.846], [3.244, 1.565, 8.676], [6.092, 9.52, 7.952], [1.278, 3.863, 11.571], [9.304, 9.105, 8.154], [6.905, 5.936, 6.148], [1.547, 9.244, 5.986], [5.449, 5.414, 8.398], [9.769, 4.477, 8.615], [0.288, 3.91, 7.515], [2.596, 6.413, 6.109], [7.305, 7.925, 11.863], [10.462, 9.365, 5.707], [8.013, 10.202, 10.391], [6.982, 0.121, 7.122], [6.748, 8.206, 14.648], [4.208, 4.601, 10.773], [2.14, 1.703, 5.997], [11.255, 4.208, 19.248], [5.118, 8.148, 14.372], [4.805, 9.402, 8.922], [7.857, 9.764, 6.053], [8.892, 3.303, 9.34], [2.71, 7.133, 12.086], [8.753, 5.523, 7.925], [1.642, 5.239, 5.511], [1.254, 0.451, 17.006], [5.622, 3.816, 6.247], [9.032, 7.354, 6.09], [8.516, 5.862, 6.361], [7.98, 0.596, 11.764], [4.952, 2.414, 6.595], [0.319, 0.106, 11.436], [9.152, 8.893, 6.519], [4.192, 6.049, 6.09], [2.104, 0.169, 5.445], [2.278, 7.878, 5.404], [9.487, 4.816, 5.5], [2.839, 2.111, 10.123], [0.699, 9.083, 11.874], [5.515, 5.344, 6.762], [2.284, 7.912, 8.487], [5.343, 9.387, 10.444], [2.138, 6.531, 7.664], [2.01, 1.713, 7.633], [8.992, 10.388, 9.106], [1.338, 7.626, 11.45], [0.087, 4.946, 11.3], [8.064, 3.534, 10.723], [3.814, 0.082, 8.513], [1.738, 9.137, 7.59], [0.122, 5.238, 9.722], [2.295, 4.963, 14.363], [5.443, 6.77, 10.741], [7.197, 10.33, 12.934], [5.732, 8.188, 11.454], [0.465, 4.179, 5.925], [3.65, 2.209, 5.648], [4.922, 8.538, 12.814], [8.185, 9.318, 24.27], [2.937, 2.307, 24.287], [9.668, 3.932, 20.503], [2.937, 9.312, 24.275], [5.381, 5.804, 24.336], [8.138, 7.411, 20.133], [6.81, 2.307, 22.796], [10.625, 2.311, 24.333], [8.185, 2.314, 24.263], [1.564, 9.312, 22.803], [10.626, 5.814, 24.327], [4.71, 6.597, 14.5], [7.393, 9.254, 20.735], [6.736, 5.913, 20.629], [3.076, 3.808, 16.94], [7.815, 0.633, 20.167], [11.065, 0.632, 20.074], [2.937, 5.814, 24.286], [5.381, 2.302, 24.331], [1.567, 2.313, 22.812], [2.648, 3.913, 20.113], [6.083, 4.266, 17.904], [10.95, 4.062, 22.518], [5.96, 9.205, 17.43], [2.973, 7.56, 22.324], [4.805, 4.004, 14.755], [4.243, 2.579, 19.772], [9.142, 4.302, 11.703], [8.222, 7.561, 22.318], [11.084, 6.35, 18.946], [10.948, 7.563, 22.512], [1.434, 9.548, 20.719], [2.976, 4.064, 22.33], [9.48, 7.562, 23.9], [4.229, 0.554, 23.909], [4.236, 0.48, 19.544], [2.278, 7.647, 18.877], [8.223, 4.07, 22.314], [5.996, 4.034, 19.864], [5.38, 9.304, 24.334], [1.615, 1.149, 18.43], [10.626, 9.312, 24.326], [9.476, 0.562, 23.898], [8.22, 0.563, 22.312], [10.862, 2.789, 15.068], [1.916, 5.835, 20.687], [10.949, 0.565, 22.514], [5.693, 0.555, 22.512], [1.628, 6.399, 17.009], [9.466, 1.934, 20.559], [5.699, 4.058, 22.521], [4.229, 7.554, 23.909], [2.321, 0.817, 15.882], [8.117, 4.514, 17.325], [9.477, 4.062, 23.901], [9.273, 9.175, 17.373], [6.811, 9.308, 22.801], [8.63, 2.688, 16.845], [7.591, -0.572, 16.596], [9.352, -0.02, 19.038], [2.973, 0.567, 22.324], [5.697, 7.556, 22.518], [7.26, 7.987, 18.348], [8.187, 5.813, 24.28], [8.361, 3.645, 14.319], [1.567, 5.813, 22.809], [6.816, 5.808, 22.806], [4.232, 4.055, 23.914], [2.848, 8.338, 16.93], [4.504, 9.332, 20.56], [7.017, 5.464, 15.817], [4.26, 5.15, 19.75], [9.809, 7.969, 15.855], [1.994, 7.894, 15.065], [9.528, 0.579, 12.296], [3.914, -0.575, 17.909], [4.571, 9.027, 15.608], [4.593, 7.335, 17.577], [7.251, 5.076, 13.979], [1.615, 2.288, 20.782], [8.168, 8.489, 13.46], [3.818, 7.35, 20.212], [8.105, 4.02, 19.292], [8.526, 6.462, 13.733], [2.638, 2.833, 15.082], [4.616, 5.227, 16.498], [11.12, 6.625, 15.382], [9.783, 7.914, 18.954], [10.178, 0.57, 16.476], [9.68, 5.623, 17.514], [6.138, 0.316, 18.852], [6.727, 2.286, 20.709], [9.616, 5.961, 20.48], [9.246, 1.927, 15.257], [1.108, 9.366, 17.346], [3.607, 5.27, 12.811]]}, "run_times": ["melt and quench of 2 cells with the learned potential PET-MAD, 64 runs (168 atoms): 3,313 to 7,117 s each on 4 vCPUs (AMD EPYC).", "r²SCAN relaxation, 127 runs (168 atoms): 425 to 18,325 s each on 16 vCPUs (AMD EPYC, Intel Xeon).", "HSE06 single point, 4 runs (168 atoms): 764 to 3,109 s each on 16 vCPUs (AMD EPYC, Intel Xeon)."]}